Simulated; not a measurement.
{"step": "IrHCl2* + H* → IrCl2* + H2*", "face": "Ir(111)", "about": "Part of a network of reactions for the thermal atomic layer deposition of Ir on itself. The slab was cut from the crystal at rev-vdW-DF2's lattice (a = 3.859 Å), and is 11.1 Å thick, with its lowest 67% of atoms held. In rev-vdW-DF2's tests of this slab with Cl, CO and an adatom, a finer k-mesh than the energies' moved an energy of adsorption by up to 0.02 eV (1.0%), a wider cell (where the site was the same) by 0.05 eV (2.3%), and more held layers by 0.06 eV (2.9%), where the percentages are of those energies' mean size.", "method": "Plane-wave PAW DFT in our DFT code. rev-vdW-DF2 made the structures and vibrations, from starts that learned potentials proposed, and r²SCAN+rVV10, optB88-vdW and RPBE are single points on those structures. optB88-vdW is close kin to rev-vdW-DF2, so their agreement shows little, and RPBE has no dispersion, so it binds large fragments too weakly. A star marks what is adsorbed. Each fragment is alone in its cell on a clean face, where a film that grows is crowded and rough. Energies are electronic, with no zero-point energy unless they say so. The slab is Ir96, with its lowest 64 atoms held, in a cell of 1.03 nm² by 27.5 Å, with a dipole correction. Its k-mesh is 2×2 shifted for structures and 3×3 shifted for energies, which are extrapolated from a Gaussian smearing of 0.2 eV. Each energy had a search for lower electronic states. rev-vdW-DF2's also tested for a magnet, and the other methods have spin only where it found one. Wavenumbers are with the slab held still, so by the reduced mass the stretch of a bond to one of its atoms is too low, by up to about half where that atom is much the lighter. Reactants and products are each at their lowest found, and apart, from runs that aren't among those timed here. For a metal complex that any cycle doses, a whole silane, H2, O2, O3 and N2O, that is only among the forms in which it lands from the gas. Atoms count as bonded within 1.22 times the sum of their covalent radii plus 0.1 Å, and hollows of different stacking aren't told apart.", "search": "The learned potential PET-MAD began 36 scans and 80 guesses with the bonds half made, and refined the lowest. Another learned potential climbed from 32 copies of the lowest tops. DFT tried 1 of the lowest paths, and a lower one may exist. Moves between sites and conformers are taken to be faster than the step. One calculator jumped between all these structures, which is the likely cause of any warning on its trajectory's energy.", "known_errors": ["Against 15 barriers of small molecules on Ru, Rh, Ir and NiAl, derived from measurements (three are those of functionals that match molecular beams, one of them RPBE), the mean absolute error was 0.41 eV (46% of the mean size) in rev-vdW-DF2, 0.50 (55%) in r²SCAN+rVV10, 0.35 (39%) in optB88-vdW and 0.16 (18%) in RPBE. On average rev-vdW-DF2 put the 7 from the gas 0.56 eV (77%) too low, the 5 splittings on the surface 0.29 eV (31%) too low and the 3 recombinations 0.28 eV (22%) too high. In rev-vdW-DF2, 29 differences between them of over 0.2 eV (0.87 on average) were 58% off, and 86% had the right sign. So rev-vdW-DF2 missed our pass mark (0.2 eV and 25%, with differences under 50% off and 85% right in sign). RPBE met it. Trends between faces are barely tested. No measured case had a halogen, a precursor or a large ligand, or was on Mo or a silicide.", "In all 26 whole reactions that were checked against tabulated enthalpies (of metal halides, carbonyls and RuO₄), all four methods put the way from the gaseous precursor to the film too far uphill, by a mean 1.6 to 1.9 eV a molecule (47% to 57% of the mean size). Their spread doesn't show this error, and how it's shared among the steps is unknown.", "A random 162 steps were searched again on PET-MAD alone, about three times as hard and from another seed. In rev-vdW-DF2 its top was over 0.1 eV lower (about 14% of a typical barrier) in 24, and that much higher in 11. Only 10 of the lower ones were converged saddles that lead to the products, and those were at most 0.5 eV lower.", "As a test of the program alone, VASP made r²SCAN+rVV10 single points on the same structures for 1099 steps of smaller fragments without spin. Its barriers differed from our DFT code's by a mean 0.004 eV (0.6% of their mean size), and by at most 0.03."], "outcome": "On the lowest proposed path DFT couldn't converge this step's saddle, so the barrier is only an estimate, which may be too high or too low. The top is no stationary point: DFT relaxed it with its reacting coordinates held where PET-MAD's path was highest, and with springs on any other bond within the adsorbate that was about to part. ", "reaction_energy_eV": {"rev-vdW-DF2": 1.08, "r²SCAN+rVV10": 1.34, "optB88-vdW": 0.98, "RPBE": 0.91, "range": "0.43 eV, 40% of their mean size (0.36 eV without RPBE)", "signs": "agree"}, "in_rev-vdW-DF2": {"apart": {"IrHCl2*": "Ir to 3 Ir; Cl to 1 Ir; H to 1 Ir", "H*": "H to 1 Ir", "IrCl2*": "Ir to 3 Ir; Cl to 1 Ir", "H2*": "no bond to the slab"}, "at_the_top": {"bonds_to_the_slab_Å": {"Ir1–Ir(s)": [2.44, 2.44, 2.87], "Cl2–Ir(s)": [2.42]}, "own_bonds_Å": {"Ir1–Cl2": 2.33, "Ir1–Cl3": 2.23, "H4–H5": 0.75}, "bader_charge_e": -0.26, "bader_charges_e": {"Ir1": 0.4, "Cl2": -0.29, "Cl3": -0.35, "H4": 0.0, "H5": -0.01}, "work_function_eV": {"clean": 5.75, "with_it": 5.86}, "d_band_centre_of_the_bonded_atoms_when_clean_eV": -2.13, "largest_move_of_a_slab_atom_Å": 0.16, "wavenumbers_cm-1": "51i 11 39 49 65 66 117 141 184 187 199 249 268 369 4238"}}, "notes_on_the_results": {"doubts": ["IrCl2* is 0.15 eV higher in rev-vdW-DF2 in the lowest pose found with no bond past the usual limit."]}, "run_times": ["a search for a fragment's poses with the learned potential PET-MAD (100 atoms): 626 s on 16 vCPUs (AMD EPYC).", "a search for a step's saddles with the learned potential PET-MAD (101 atoms): 6,141 s on 16 vCPUs (Intel Xeon).", "rev-vdW-DF2 search for a saddle and its ends in our DFT code, with the learned potential PET-MAD choosing the steps (101 atoms): 3,744 s on 16 vCPUs (Intel Xeon).", "rev-vdW-DF2 relaxation of a slab in our DFT code (96 atoms): 58 s on 16 vCPUs (AMD EPYC).", "rev-vdW-DF2 single point on a slab in our DFT code, with a search for lower electronic states, 3 runs (96 to 101 atoms): 30 to 680 s each on 16 vCPUs (AMD EPYC, Intel Xeon).", "r²SCAN+rVV10 single point on a slab in our DFT code, with a search for lower electronic states, 2 runs (96 to 101 atoms): 206 to 243 s each on 16 vCPUs (AMD EPYC).", "optB88-vdW single point on a slab in our DFT code, with a search for lower electronic states, 2 runs (96 to 101 atoms): 52 to 73 s each on 16 vCPUs (AMD EPYC).", "RPBE single point on a slab in our DFT code, with a search for lower electronic states, 2 runs (96 to 101 atoms): 39 to 85 s each on 16 vCPUs (AMD EPYC).", "searches for saddles and their ends with a learned potential, and not DFT (101 atoms): 21 s on one shared H100.", "rev-vdW-DF2 force constants of an adsorbate by finite differences in our DFT code (101 atoms): 838 s on 16 vCPUs (AMD EPYC)."]}